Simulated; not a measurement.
{"material": "amorphous Hf₅₈Sr₂₉Al₇Zr₆ oxide", "nominal_atomic_percent": {"Al": 2.62, "Hf": 21.68, "O": 62.62, "Sr": 10.84, "Zr": 2.24}, "how_its_cells_were_made": "The learned potential PET-MAD-S 1.6 cooled 6 melts of about 99 atoms (starting temperature 4200 to 4500 K) at 93 to 99 K/ps, with its pressure corrected to DFT's, to 45% of their starting temperature, and then to 300 K in a few ps. VASP, in r²SCAN+rVV10 without spin, then relaxed each glass's atoms and volume at 0 K. Springs kept the hot anions from pairing. So fast a quench leaves more disorder than a real glass has, and the composition may really crystallise or unmix.", "cell": "Number 6 of 6. One cell's values scatter about the glass's.", "atoms_in_the_cell": {"Al": 4, "Hf": 21, "O": 62, "Sr": 10, "Zr": 2}, "structure": {"method": "A learned potential's quench, last relaxed in r²SCAN+rVV10 by our DFT code.", "cubic_cell_side_angstrom": 11.181, "positions_angstrom": {"Al": [[8.53, 4.29, 5.6], [3.05, 10.37, 6.84], [7.69, 10.54, 4.12], [6.98, 7.26, 9.35]], "Hf": [[0.7, 3.48, 9.04], [2.1, 10.8, 3.74], [5.89, 7.31, 1.31], [8.03, 2.02, 3.03], [10.68, 2.74, 0.95], [8.42, 1.25, 6.88], [10.12, 8.02, 3.72], [2.95, 3.13, 3.57], [9.54, 5.63, 9.83], [2.43, 1.41, 0.93], [0.97, 1.5, 6.57], [4.42, 7.94, 7.85], [11.16, 3.38, 3.92], [10.77, 9.86, 6.04], [3.29, 8.92, 0.33], [4.61, 8.71, 4.27], [6.48, 10.72, 8.68], [2.37, 6.19, 2.69], [10.33, 10.91, 2.21], [3.47, 4.1, 7.26], [6.86, 4.66, 8.05]], "O": [[5.23, 3.51, 8.06], [2.68, 8.65, 7.1], [5.66, 6.25, 8.67], [1.4, 1.97, 4.61], [10.66, 7.82, 5.67], [8.54, 3.08, 1.36], [8.77, 6.57, 3.64], [6.56, 5.3, 1.73], [2.7, 0.92, 7.38], [7.22, 5.37, 6.09], [3.72, 10.43, 5.16], [3.27, 10.96, 0.07], [7.78, 0.99, 4.93], [10.4, 7.44, 10.08], [0.53, 7.13, 2.97], [2.7, 3.76, 9.15], [5.31, 9.09, 0.63], [10.06, 0.83, 0.57], [10.47, 3.87, 10.51], [0.09, 9.94, 3.89], [8.49, 11.09, 8.37], [8.27, 6.45, 8.41], [3.87, 7.02, 1.28], [4.52, 10.2, 7.99], [6.16, 2.06, 2.64], [10.26, 4.31, 5.43], [11.15, 5.32, 8.51], [1.59, 4.68, 4.04], [3.37, 1.19, 2.97], [3.43, 7.01, 4.13], [7.22, 7.23, 11.01], [8.81, 9.47, 4.91], [1.1, 2.05, 10.71], [10.47, 4.32, 2.37], [6.15, 0.65, 10.25], [1.14, 0.11, 1.98], [1.51, 3.49, 6.92], [8.02, 3.82, 3.99], [10.23, 0.67, 6.06], [1.25, 8.84, 0.06], [3.54, 7.98, 9.76], [9.51, 6.02, 0.71], [10.21, 1.73, 3.09], [6.58, 8.69, 8.46], [5.34, 7.99, 6.01], [3.18, 9.44, 2.75], [1.35, 2.86, 2.06], [11.16, 9.64, 7.9], [1.46, 6.05, 0.76], [8.22, 3.23, 7.02], [4.03, 3.46, 5.26], [3.97, 2.53, 0.35], [1.42, 10.71, 5.83], [8.27, 11.13, 2.58], [6.43, 0.86, 7.19], [7.79, 4.31, 9.74], [11.01, 1.88, 8.22], [6.04, 7.67, 3.24], [3.69, 4.59, 2.49], [6.01, 10.25, 3.93], [3.29, 6.01, 7.27], [9.97, 8.91, 1.83]], "Sr": [[7.76, 7.7, 6.29], [5.56, 5.37, 4.14], [5.46, 0.04, 1.52], [1.2, 7.79, 8.85], [5.24, 1.16, 5.11], [6.46, 3.04, 0.19], [0.92, 5.93, 6.09], [3.47, 4.97, 11.06], [3.99, 1.42, 9.32], [10.61, 11.07, 9.65]], "Zr": [[11.15, 7.45, 0.76], [8.55, 5.16, 2.2]]}}, "density": {"method": "The volume that VASP's r²SCAN+rVV10 gave after the learned potential's quench.", "known_error": "It was 4% from the measured density (root mean square) in 45 oxide glasses and dense films.", "g_per_cm3": 7.02}, "thermal_conductivity": {"method": "Calculated by the harmonic theory of Allen and Feldman, in r²SCAN+rVV10 without spin, by our plane-wave PAW DFT code. That relaxed the cell's atoms again at its volume, to 0.003 eV/Å, and found its force constants by perturbation theory, at 500 eV and Γ. They were interpolated to 4×4×4 wavevectors, with the long-ranged forces of the Born charges. A mode's diffusivity sums its couplings to the others by the heat flux, and we gave that sum's delta function a Gaussian's standard deviation of 1.1 meV, which is four spacings of the lower half of the modes. The modes have Bose–Einstein statistics, and the structure is frozen at every temperature. Anharmonicity, the long free paths of sound waves, any electrons' heat and a film's interfaces are left out.", "known_error": "It usually reads low, and it failed its check on films. For about 55 bulk oxide glasses at room temperature, it gave a median 0.8 of the measured value, and 0.65 to 1.1 for eight in ten. About a quarter of those were measured as diffusivities, which we multiplied by our own heat capacities. For 19 oxide and nitride films the median was 0.8 too, but that range was 0.5 to 1.6, and it predicted the changes between one laboratory's films no better than assuming none. In–Zn and In–Ga–Zn oxides read 0.45 to 0.75, and no oxide of Hf or Zr could be checked. Other temperatures are nearly unchecked, and the cold values can be much lower still, as Si₃N₄'s was at 100 K.", "at_300_k_w_per_m_k": 0.665, "along_x_y_and_z_at_300_k_w_per_m_k": [0.652, 0.653, 0.689], "by_temperature_w_per_m_k": {"100 K": 0.354, "150 K": 0.471, "200 K": 0.557, "250 K": 0.62, "300 K": 0.665, "400 K": 0.721, "500 K": 0.752, "600 K": 0.771}}, "dielectric_response": {"method": "Perturbation theory in r²SCAN+rVV10 by our DFT code, on a shifted 2×2×2 mesh, with the ions' part from the harmonic modes at Γ. One soft mode can dominate that part in a cell.", "known_error": "These weren't themselves checked against measurements. In 356 oxide cells both constants were a median 2% above those of a method in VASP, whose static constant erred by about 25% against measured oxides. That one was 1.6 to 1.8 times too high for five of nine films with much La or Zr, and only 0.4 to 0.6 of the four highest measured constants, those of Nb₂O₅, SrTa₂O₆, LaLuO₃ and a bismuth borate.", "electronic_dielectric_constant": 3.69, "static_dielectric_constant": 14.8, "mean_born_charges_e": {"Al": 2.71, "Hf": 4.6, "O": -2.3, "Sr": 2.59, "Zr": 4.8}}, "run_times": ["r²SCAN+rVV10 relaxation, perturbation theory with a field and Allen–Feldman sums in our DFT code (99 atoms): 759 s on 16 vCPUs (AMD EPYC)."]}